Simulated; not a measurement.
{"formula": "Ca4MgZn2", "space_group": "R-3m", "property": "electric field gradients and quadrupole couplings", "method": {"name": "r²SCAN", "program": "dft", "known_error": "In our tests on 74 crystals, 83 quadrupole couplings of various elements lay typically 10% from the measured ones, and within 25% four times in five, though small ones can be far off."}, "notes": ["The gradients are for atoms at rest. Vzz is the tensor's principal value of largest size. A coupling is the size of eQVzz/h, for the isotope's tabulated quadrupole moment Q (Stone, IAEA, INDC(NDS)-0833, 2021). A site's number counts its element's sites in the structure's order."], "caution": "Some of these results are doubtful; see the notes after them.", "structure": {"cell": {"a": 5.315, "c": 25.147}, "sites": [["Ca", "6c", 0, 0, 0.1302], ["Ca", "6c", 0, 0, 0.3838], ["Mg", "3a", 0, 0, 0], ["Zn", "6c", 0, 0, 0.2577]], "relaxed_in": "r²SCAN", "starting_structure": "a calculated one from the Alexandria database"}, "values": {"sites": {"Ca1": {"Vzz_1e21_V_per_m2": -1.77, "asymmetry": 0.0, "isotope": "43Ca", "quadrupole_coupling_size_MHz": 1.75, "highest_NQR_line_MHz": 0.375}, "Ca2": {"Vzz_1e21_V_per_m2": 1.52, "asymmetry": 0.0, "isotope": "43Ca", "quadrupole_coupling_size_MHz": 1.5, "highest_NQR_line_MHz": 0.32}, "Mg": {"Vzz_1e21_V_per_m2": -0.02}, "Zn": {"Vzz_1e21_V_per_m2": 1.07, "asymmetry": 0.0, "Vzz_axis": "along c (towards a neighbouring Ca)", "isotope": "67Zn", "quadrupole_coupling_size_MHz": 3.17, "highest_NQR_line_MHz": 0.95}}}, "ground_state": {"method": "r²SCAN", "program": "dft", "energy_above_hull_meV_per_atom": 68, "magnetic_order": "none"}, "notes_on_the_results": {"notes": ["At Ca1, Ca2 and Mg, a coarser mesh of k-points may change the gradient by up to a quarter, or by 0.04 × 10²¹ V/m² where it is small.", "At Mg the asymmetry comes out as 0.00, and 25Mg's coupling and highest NQR line as 0.102 and 0.031 MHz. Only Vzz is given as a value, and it shows only that the gradient is near zero, since in a metal so small a one may be mostly the k-mesh's noise."]}, "run_times": {"this_property": ["r²SCAN single point with electric field gradients (7 atoms, 2,048 k-points): 11 s on 16 vCPUs (AMD EPYC).", "r²SCAN single point with electric field gradients (7 atoms, 864 k-points): 18 s on 4 vCPUs (AMD EPYC).", "Together these used 4.1 vCPU-minutes."]}}